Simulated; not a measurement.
{"formula": "Cs2PaOI5", "space_group": "I4mm", "property": "electric field gradients and quadrupole couplings", "method": {"name": "r²SCAN+rVV10", "program": "dft", "known_error": "In our tests on 74 crystals, 83 quadrupole couplings of various elements lay typically 10% from the measured ones, and within 25% four times in five, though small ones can be far off."}, "notes": ["The gradients are for atoms at rest. Vzz is the tensor's principal value of largest size. A coupling is the size of eQVzz/h, for the isotope's tabulated quadrupole moment Q (Stone, IAEA, INDC(NDS)-0833, 2021). A site's number counts its element's sites in the structure's order. The gradients are calculated with harder PAW data than usual, which can change the gradients at elements other than Pa by about a tenth.", "Spin–orbit coupling is left out, which can move the gradients at and beside Pa and I. In our tests it moved some heavy elements' by next to nothing, and Bi's in Bi₂Se₃ by over half.", "The remaining notes are on the crystal's structure and ground state.", "Few compounds of Pa have been made, so a missing competing phase is likelier than usual.", "Where empty 5f levels set the gap, that in r²SCAN+rVV10 can be far narrower than a hybrid functional's, and we haven't tested it against measurement.", "With spin–orbit coupling a gap in r²SCAN+rVV10 is usually too narrow, so it needn't be nearer the real one than the gap without."], "caution": "Some of these results are doubtful; see the notes after them.", "structure": {"cell": {"a": 8.48, "c": 11.019}, "sites": [["Cs", "4b", 0, 0.5, 0], ["Pa", "2a", 0, 0, 0.2341], ["O", "2a", 0, 0, 0.0692], ["I", "2a", 0, 0, 0.5058], ["I", "8c", 0.2544, 0.2544, 0.2512]], "relaxed_in": "r²SCAN+rVV10", "starting_structure": "a calculated one from the Alexandria database"}, "values": {"sites": {"Cs": {"Vzz_1e21_V_per_m2": 1.48, "asymmetry": 0.01, "isotope": "133Cs", "quadrupole_coupling_size_MHz": 0.123, "highest_NQR_line_MHz": 0.026}, "Pa": {"Vzz_1e21_V_per_m2": 2.93, "asymmetry": 0.0, "Vzz_axis": "along c (towards a neighbouring O)"}, "O": {"Vzz_1e21_V_per_m2": -2.5, "asymmetry": 0.0, "isotope": "17O", "quadrupole_coupling_size_MHz": 1.55, "highest_NQR_line_MHz": 0.464}, "I1": {"Vzz_1e21_V_per_m2": 13.6, "asymmetry": 0.0, "isotope": "127I", "quadrupole_coupling_size_MHz": 227, "highest_NQR_line_MHz": 68.1}, "I2": {"Vzz_1e21_V_per_m2": 9.29, "asymmetry": 0.93, "isotope": "127I", "quadrupole_coupling_size_MHz": 154, "highest_NQR_line_MHz": 41.3}}}, "ground_state": {"method": "r²SCAN+rVV10", "program": "dft", "energy_above_hull_meV_per_atom": 46, "magnetic_order": "none"}, "notes_on_the_results": {"notes": ["Where the asymmetry is near 1, Vzz's sign and axis say little."]}, "run_times": {"this_property": ["r²SCAN+rVV10 single point with electric field gradients (9 atoms, 5×5×5 k-mesh, 800 eV cutoff): 3.1 min on 4 vCPUs (Intel Xeon)."]}}